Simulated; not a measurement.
{"material": "amorphous Zr₀.₈Sc₀.₂O₁.₉ on 4H-SiC", "family": "amorphous insulators on GaN and silicon carbide", "design": {"channel": "4H-SiC", "host": "Zr", "guest": "Sc", "share": 0.2, "nitrogen": 0}, "what": "one periodic stack of amorphous Zr₀.₈Sc₀.₂O₁.₉ and 4H-SiC(0001), with two interfaces", "formula": "Sc6Zr24C120H24O69Si120", "method": "Quenched from the melt with the learned potential PET-MAD, and partly relaxed in r²SCAN with the channel's inner planes held. The barriers use this stack's line-up, HSE06 edges for the channel, and dielectric-dependent PBE0 edges for the vibrating glass. The channel is two mirrored halves, whose backs are capped with hydrogen and face each other across a gap.", "check_against_measurements": {"summary": "Barriers for holes were compared with 18 photoemission values from three groups, mostly of simple oxides on GaN. A change of insulator within one group's values was 0.63 eV off, against 1.03 eV for predicting no change, but among the metal oxides alone it was hardly better than predicting no change. Barriers for electrons failed the same check (1.6 eV off, no better than no change), and oxynitrides, the interface's own dipole and the other properties are unchecked.", "properties": {"barrier for holes": {"bar": "missed, with an error in a change of 0.63 eV, where 0.5 was allowed and predicting no change gives 1.03", "least_change_taken_as_resolved": "0.65 eV"}}, "failed": {"barrier for electrons": "an error in a change of 1.63 eV, against a bar of 0.50 and 1.60 for predicting no change"}}, "known_limit": "Against 12 measured cases on GaN and SiC, ten of this method's conduction edges were within about 0.8 eV, as often high as low. MgO's was about 3 eV too low, and that of an oxide of Al and Ti 1.5 eV too high. So a change in the barrier for electrons between insulators was no better than predicting none.", "caveats": ["By our own rule, a cell is partly crystallised if its cations' strongest Bragg peak is over half a perfect crystal's. Glassy ones have 0.15 to 0.4 of it, and some lie between.", "The hybrid's gaps of these glasses can miss those of real films by about 2 eV either way. Silica's is 9.9 eV against a measured 8.9 (Afanas'ev and Stesmans, 2000), and MgO's barriers on GaN are 2.3 eV for holes and 0.1 for electrons, against a measured 1.2 and 2.8 (Supardan and colleagues, 2019)."], "quench_ps": 13.8, "partly_crystallised": false, "strongest_bragg_peak_of_the_cations": 0.261, "barriers_ev": {"electrons": 0.439, "holes": 2.148}, "r2scan_gap_at_one_k_point_ev": 2.69, "largest_force_left_ev_angstrom": 0.048, "structure_from_learned_potential": {"lattice_angstrom": [[9.228, 5.328, 0.0], [-9.228, 5.328, 0.0], [0.0, 0.0, 43.985]], "sites_fractional": [["Si", 0.9979, 0.5008, 0.6244], ["Si", 0.1637, 0.8317, 0.6229], ["Si", 0.9987, 0.001, 0.6233], ["Si", 0.1667, 0.3347, 0.6222], ["Si", 0.331, 0.666, 0.624], ["Si", 0.3301, 0.1634, 0.6232], ["Si", 0.4999, 0.5005, 0.6229], ["Si", 0.6672, 0.8346, 0.6235], ["Si", 0.4986, 0.9979, 0.6245], ["Si", 0.6639, 0.3312, 0.6227], ["Si", 0.8334, 0.6662, 0.6233], ["Si", 0.8312, 0.165, 0.6235], ["C", 0.1649, 0.6662, 0.609], ["C", 0.3328, 0.9985, 0.6097], ["C", 0.1662, 0.1666, 0.6087], ["C", 0.3336, 0.5009, 0.6086], ["C", 0.4995, 0.8333, 0.6097], ["C", 0.4963, 0.3316, 0.6089], ["C", 0.6668, 0.6674, 0.6093], ["C", 0.8326, 0.9998, 0.6087], ["C", 0.6641, 0.164, 0.6092], ["C", 0.8313, 0.499, 0.609], ["C", 0.9988, 0.8337, 0.609], ["C", 0.9981, 0.3334, 0.6098], ["Si", 0.1662, 0.6665, 0.5661], ["Si", 0.3336, 0.9998, 0.5661], ["Si", 0.1668, 0.1667, 0.5658], ["Si", 0.3334, 0.5003, 0.5659], ["Si", 0.4999, 0.8335, 0.5663], ["Si", 0.499, 0.333, 0.5659], ["Si", 0.6667, 0.6669, 0.5661], ["Si", 0.8331, 0.9999, 0.5659], ["Si", 0.6659, 0.1657, 0.5661], ["Si", 0.8332, 0.5, 0.5661], ["Si", 0.9996, 0.8333, 0.566], ["Si", 0.9994, 0.3334, 0.5663], ["C", 0.1667, 0.5, 0.5516], ["C", 0.3333, 0.8333, 0.5516], ["C", 0.1667, 1.0, 0.5516], ["C", 0.3333, 0.3333, 0.5516], ["C", 0.5, 0.6667, 0.5516], ["C", 0.5, 0.1667, 0.5516], ["C", 0.6667, 0.5, 0.5516], ["C", 0.8333, 0.8333, 0.5516], ["C", 0.6667, 1.0, 0.5516], ["C", 0.8333, 0.3333, 0.5516], ["C", 0.0, 0.6667, 0.5516], ["C", 0.0, 0.1667, 0.5516], ["Si", 0.1667, 0.5, 0.5086], ["Si", 0.3333, 0.8333, 0.5086], ["Si", 0.1667, 1.0, 0.5086], ["Si", 0.3333, 0.3333, 0.5086], ["Si", 0.5, 0.6667, 0.5086], ["Si", 0.5, 0.1667, 0.5086], ["Si", 0.6667, 0.5, 0.5086], ["Si", 0.8333, 0.8333, 0.5086], ["Si", 0.6667, 1.0, 0.5086], ["Si", 0.8333, 0.3333, 0.5086], ["Si", 0.0, 0.6667, 0.5086], ["Si", 0.0, 0.1667, 0.5086], ["C", 0.1667, 0.6667, 0.4942], ["C", 0.3333, 0.0, 0.4942], ["C", 0.1667, 0.1667, 0.4942], ["C", 0.3333, 0.5, 0.4942], ["C", 0.5, 0.8333, 0.4942], ["C", 0.5, 0.3333, 0.4942], ["C", 0.6667, 0.6667, 0.4942], ["C", 0.8333, 0.0, 0.4942], ["C", 0.6667, 0.1667, 0.4942], ["C", 0.8333, 0.5, 0.4942], ["C", 0.0, 0.8333, 0.4942], ["C", 0.0, 0.3333, 0.4942], ["Si", 0.1667, 0.6667, 0.4513], ["Si", 0.3333, 0.0, 0.4513], ["Si", 0.1667, 0.1667, 0.4513], ["Si", 0.3333, 0.5, 0.4513], ["Si", 0.5, 0.8333, 0.4513], ["Si", 0.5, 0.3333, 0.4513], ["Si", 0.6667, 0.6667, 0.4513], ["Si", 0.8333, 0.0, 0.4513], ["Si", 0.6667, 0.1667, 0.4513], ["Si", 0.8333, 0.5, 0.4513], ["Si", 0.0, 0.8333, 0.4513], ["Si", 0.0, 0.3333, 0.4513], ["C", 1.0, 0.5, 0.4371], ["C", 0.1667, 0.8333, 0.4371], ["C", 0.0, 0.0, 0.4371], ["C", 0.1667, 0.3333, 0.4371], ["C", 0.3333, 0.6667, 0.4371], ["C", 0.3333, 0.1667, 0.4371], ["C", 0.5, 0.5, 0.4371], ["C", 0.6667, 0.8333, 0.4371], ["C", 0.5, 1.0, 0.4371], ["C", 0.6667, 0.3333, 0.4371], ["C", 0.8333, 0.6667, 0.4371], ["C", 0.8333, 0.1667, 0.4371], ["Si", 1.0, 0.5, 0.3941], ["Si", 0.1667, 0.8333, 0.3941], ["Si", 0.0, 0.0, 0.3941], ["Si", 0.1667, 0.3333, 0.3941], ["Si", 0.3333, 0.6667, 0.3941], ["Si", 0.3333, 0.1667, 0.3941], ["Si", 0.5, 0.5, 0.3941], ["Si", 0.6667, 0.8333, 0.3941], ["Si", 0.5, 1.0, 0.3941], ["Si", 0.6667, 0.3333, 0.3941], ["Si", 0.8333, 0.6667, 0.3941], ["Si", 0.8333, 0.1667, 0.3941], ["C", 0.1667, 0.6667, 0.3797], ["C", 0.3333, 0.0, 0.3797], ["C", 0.1667, 0.1667, 0.3797], ["C", 0.3333, 0.5, 0.3797], ["C", 0.5, 0.8333, 0.3797], ["C", 0.5, 0.3333, 0.3797], ["C", 0.6667, 0.6667, 0.3797], ["C", 0.8333, 0.0, 0.3797], ["C", 0.6667, 0.1667, 0.3797], ["C", 0.8333, 0.5, 0.3797], ["C", 0.0, 0.8333, 0.3797], ["C", 0.0, 0.3333, 0.3797], ["H", 0.1667, 0.6667, 0.3554], ["H", 0.3333, 0.0, 0.3554], ["H", 0.1667, 0.1667, 0.3554], ["H", 0.3333, 0.5, 0.3554], ["H", 0.5, 0.8333, 0.3554], ["H", 0.5, 0.3333, 0.3554], ["H", 0.6667, 0.6667, 0.3554], ["H", 0.8333, 0.0, 0.3554], ["H", 0.6667, 0.1667, 0.3554], ["H", 0.8333, 0.5, 0.3554], ["H", 0.0, 0.8333, 0.3554], ["H", 0.0, 0.3333, 0.3554], ["Si", 0.9997, 0.4994, 0.0004], ["Si", 0.1659, 0.8342, 0.0009], ["Si", 0.0021, 0.0034, 0.0002], ["Si", 0.1617, 0.3333, 0.9976], ["Si", 0.3378, 0.6719, 0.0003], ["Si", 0.3336, 0.1706, 0.9991], ["Si", 0.5028, 0.5015, 0.9994], ["Si", 0.6656, 0.8355, 0.0011], ["Si", 0.5005, 0.0048, 0.0012], ["Si", 0.6673, 0.335, 0.9999], ["Si", 0.8365, 0.6729, 0.9995], ["Si", 0.8321, 0.1691, 0.0002], ["C", 0.168, 0.6676, 0.0141], ["C", 0.3318, 0.0026, 0.0139], ["C", 0.1678, 0.1709, 0.0136], ["C", 0.3335, 0.5008, 0.0122], ["C", 0.5009, 0.8369, 0.0152], ["C", 0.5007, 0.3353, 0.0142], ["C", 0.6675, 0.6686, 0.014], ["C", 0.8334, 0.0018, 0.0139], ["C", 0.6671, 0.17, 0.0148], ["C", 0.8341, 0.5035, 0.0133], ["C", 0.0011, 0.8359, 0.0148], ["C", 0.9994, 0.3342, 0.0147], ["Si", 0.1669, 0.6666, 0.0572], ["Si", 0.3328, 0.0007, 0.0571], ["Si", 0.1671, 0.1678, 0.0568], ["Si", 0.3331, 0.4996, 0.0564], ["Si", 0.5, 0.8338, 0.0577], ["Si", 0.5, 0.3336, 0.0571], ["Si", 0.6668, 0.6667, 0.0571], ["Si", 0.8334, 0.0004, 0.0572], ["Si", 0.667, 0.1675, 0.0575], ["Si", 0.8333, 0.5006, 0.0569], ["Si", 0.0001, 0.8337, 0.0575], ["Si", 0.0001, 0.3334, 0.0572], ["C", 0.1667, 0.5, 0.0714], ["C", 0.3333, 0.8333, 0.0714], ["C", 0.1667, 1.0, 0.0714], ["C", 0.3333, 0.3333, 0.0714], ["C", 0.5, 0.6667, 0.0714], ["C", 0.5, 0.1667, 0.0714], ["C", 0.6667, 0.5, 0.0714], ["C", 0.8333, 0.8333, 0.0714], ["C", 0.6667, 1.0, 0.0714], ["C", 0.8333, 0.3333, 0.0714], ["C", 0.0, 0.6667, 0.0714], ["C", 0.0, 0.1667, 0.0714], ["Si", 0.1667, 0.5, 0.1145], ["Si", 0.3333, 0.8333, 0.1145], ["Si", 0.1667, 1.0, 0.1145], ["Si", 0.3333, 0.3333, 0.1145], ["Si", 0.5, 0.6667, 0.1145], ["Si", 0.5, 0.1667, 0.1145], ["Si", 0.6667, 0.5, 0.1145], ["Si", 0.8333, 0.8333, 0.1145], ["Si", 0.6667, 1.0, 0.1145], ["Si", 0.8333, 0.3333, 0.1145], ["Si", 0.0, 0.6667, 0.1145], ["Si", 0.0, 0.1667, 0.1145], ["C", 0.1667, 0.6667, 0.1288], ["C", 0.3333, 0.0, 0.1288], ["C", 0.1667, 0.1667, 0.1288], ["C", 0.3333, 0.5, 0.1288], ["C", 0.5, 0.8333, 0.1288], ["C", 0.5, 0.3333, 0.1288], ["C", 0.6667, 0.6667, 0.1288], ["C", 0.8333, 0.0, 0.1288], ["C", 0.6667, 0.1667, 0.1288], ["C", 0.8333, 0.5, 0.1288], ["C", 0.0, 0.8333, 0.1288], ["C", 0.0, 0.3333, 0.1288], ["Si", 0.1667, 0.6667, 0.1717], ["Si", 0.3333, 0.0, 0.1717], ["Si", 0.1667, 0.1667, 0.1717], ["Si", 0.3333, 0.5, 0.1717], ["Si", 0.5, 0.8333, 0.1717], ["Si", 0.5, 0.3333, 0.1717], ["Si", 0.6667, 0.6667, 0.1717], ["Si", 0.8333, 0.0, 0.1717], ["Si", 0.6667, 0.1667, 0.1717], ["Si", 0.8333, 0.5, 0.1717], ["Si", 0.0, 0.8333, 0.1717], ["Si", 0.0, 0.3333, 0.1717], ["C", 1.0, 0.5, 0.1859], ["C", 0.1667, 0.8333, 0.1859], ["C", 0.0, 0.0, 0.1859], ["C", 0.1667, 0.3333, 0.1859], ["C", 0.3333, 0.6667, 0.1859], ["C", 0.3333, 0.1667, 0.1859], ["C", 0.5, 0.5, 0.1859], ["C", 0.6667, 0.8333, 0.1859], ["C", 0.5, 1.0, 0.1859], ["C", 0.6667, 0.3333, 0.1859], ["C", 0.8333, 0.6667, 0.1859], ["C", 0.8333, 0.1667, 0.1859], ["Si", 1.0, 0.5, 0.229], ["Si", 0.1667, 0.8333, 0.229], ["Si", 0.0, 0.0, 0.229], ["Si", 0.1667, 0.3333, 0.229], ["Si", 0.3333, 0.6667, 0.229], ["Si", 0.3333, 0.1667, 0.229], ["Si", 0.5, 0.5, 0.229], ["Si", 0.6667, 0.8333, 0.229], ["Si", 0.5, 1.0, 0.229], ["Si", 0.6667, 0.3333, 0.229], ["Si", 0.8333, 0.6667, 0.229], ["Si", 0.8333, 0.1667, 0.229], ["C", 0.1667, 0.6667, 0.2433], ["C", 0.3333, 0.0, 0.2433], ["C", 0.1667, 0.1667, 0.2433], ["C", 0.3333, 0.5, 0.2433], ["C", 0.5, 0.8333, 0.2433], ["C", 0.5, 0.3333, 0.2433], ["C", 0.6667, 0.6667, 0.2433], ["C", 0.8333, 0.0, 0.2433], ["C", 0.6667, 0.1667, 0.2433], ["C", 0.8333, 0.5, 0.2433], ["C", 0.0, 0.8333, 0.2433], ["C", 0.0, 0.3333, 0.2433], ["H", 0.1667, 0.6667, 0.2676], ["H", 0.3333, 0.0, 0.2676], ["H", 0.1667, 0.1667, 0.2676], ["H", 0.3333, 0.5, 0.2676], ["H", 0.5, 0.8333, 0.2676], ["H", 0.5, 0.3333, 0.2676], ["H", 0.6667, 0.6667, 0.2676], ["H", 0.8333, 0.0, 0.2676], ["H", 0.6667, 0.1667, 0.2676], ["H", 0.8333, 0.5, 0.2676], ["H", 0.0, 0.8333, 0.2676], ["H", 0.0, 0.3333, 0.2676], ["Zr", 0.986, 0.5213, 0.8759], ["O", 0.6853, 0.3198, 0.8381], ["O", 0.842, 0.8941, 0.842], ["Zr", 0.6586, 0.4673, 0.8641], ["Zr", 0.5528, 0.7708, 0.7471], ["O", 0.0577, 0.7117, 0.9067], ["Zr", 0.5247, 0.8862, 0.933], ["O", 0.5522, 0.0128, 0.7935], ["O", 0.6616, 0.3335, 0.9623], ["Zr", 0.3428, 0.9579, 0.806], ["O", 0.3405, 0.8233, 0.9101], ["O", 0.9886, 0.4246, 0.8364], ["O", 0.6473, 0.3223, 0.6592], ["O", 0.4689, 0.1502, 0.7142], ["O", 0.1546, 0.8212, 0.9631], ["O", 0.87, 0.6179, 0.8588], ["O", 0.656, 0.0447, 0.9054], ["Zr", 0.572, 0.1301, 0.754], ["O", 0.6216, 0.6056, 0.7638], ["Zr", 0.9591, 0.9406, 0.7379], ["O", 0.616, 0.5128, 0.9074], ["O", 0.8766, 0.6009, 0.7949], ["O", 0.3602, 0.6358, 0.766], ["O", 0.5127, 0.9281, 0.7277], ["Sc", 0.3224, 0.5128, 0.6889], ["O", 0.1517, 0.0072, 0.7139], ["O", 0.4257, 0.0075, 0.8519], ["O", 0.6942, 0.3431, 0.7666], ["O", 0.1842, 0.6825, 0.8545], ["Zr", 0.9479, 0.3094, 0.7396], ["Zr", 0.1451, 0.1733, 0.6895], ["O", 0.3324, 0.3329, 0.7063], ["O", 0.5203, 0.5034, 0.9615], ["O", 0.3745, 0.0855, 0.7728], ["O", 0.8396, 0.6725, 0.6609], ["O", 0.6738, 0.8414, 0.6613], ["O", 0.9493, 0.1302, 0.9028], ["Zr", 0.5116, 0.3306, 0.6894], ["Zr", 0.1701, 0.655, 0.9368], ["O", 0.8875, 0.74, 0.7217], ["Zr", 0.1766, 0.6287, 0.7472], ["O", 0.047, 0.4622, 0.7779], ["Zr", 0.9311, 0.7879, 0.8216], ["Zr", 0.6763, 0.0094, 0.6903], ["O", 0.3279, 0.6584, 0.6605], ["O", 0.6273, 0.8134, 0.7922], ["O", 0.8247, 0.3388, 0.8946], ["Zr", 0.1829, 0.5698, 0.8165], ["O", 0.1559, 0.4621, 0.7209], ["Zr", 0.7911, 0.9584, 0.8824], ["Sc", 0.6967, 0.6914, 0.6902], ["O", 0.323, 0.5165, 0.8247], ["Zr", 0.3092, 0.962, 0.6939], ["O", 0.8152, 0.1483, 0.6606], ["Zr", 0.7715, 0.5551, 0.7522], ["Sc", 0.8373, 0.3816, 0.803], ["Zr", 0.5121, 0.3212, 0.9354], ["O", 0.1617, 0.8344, 0.6606], ["Sc", 0.9916, 0.6504, 0.6894], ["O", 0.3463, 0.1843, 0.9618], ["O", 0.1387, 0.3266, 0.9607], ["O", 0.0114, 0.0026, 0.9635], ["O", 0.6505, 0.8269, 0.9634], ["O", 0.5068, 0.5035, 0.6608], ["O", 0.5262, 0.2552, 0.8925], ["O", 0.3478, 0.6909, 0.9626], ["O", 0.9949, 0.5129, 0.6611], ["O", 0.6057, 0.7836, 0.9041], ["Zr", 0.2394, 0.8802, 0.8759], ["O", 0.8417, 0.6928, 0.9621], ["O", 0.494, 0.9894, 0.6633], ["O", 0.225, 0.7557, 0.7895], ["O", 0.1417, 0.8989, 0.8334], ["O", 0.7518, 0.1839, 0.7204], ["O", 0.1734, 0.3367, 0.6597], ["O", 0.9475, 0.5208, 0.7301], ["O", 0.7368, 0.0693, 0.849], ["Zr", 0.9736, 0.285, 0.9306], ["O", 0.7552, 0.8963, 0.7205], ["O", 0.0096, 0.1563, 0.7256], ["O", 0.191, 0.0029, 0.9014], ["O", 0.9495, 0.9022, 0.7815], ["O", 0.0068, 0.0172, 0.6602], ["O", 0.0071, 0.4978, 0.963], ["O", 0.5067, 0.6531, 0.7099], ["O", 0.8361, 0.1938, 0.78], ["Sc", 0.7443, 0.0114, 0.807], ["O", 0.5038, 0.0071, 0.9644], ["O", 0.1104, 0.486, 0.9082], ["Zr", 0.6354, 0.1626, 0.8716], ["Zr", 0.0443, 0.8894, 0.9318], ["O", 0.8316, 0.1744, 0.9633], ["O", 0.1959, 0.7733, 0.7157], ["O", 0.3226, 0.1514, 0.6618], ["Sc", 0.5076, 0.5996, 0.8022], ["Zr", 0.6842, 0.6893, 0.9332], ["O", 0.6029, 0.5588, 0.835], ["O", 0.6659, 0.4958, 0.7109], ["O", 0.8618, 0.8301, 0.9079]]}, "structure_after_r2scan": {"lattice_angstrom": [[9.228, 5.328, 0.0], [-9.228, 5.328, 0.0], [0.0, 0.0, 43.985]], "sites_fractional": [["Si", 0.9973, 0.4992, 0.6239], ["Si", 0.163, 0.8298, 0.6226], ["Si", 0.9979, 0.9992, 0.623], ["Si", 0.1654, 0.3324, 0.6221], ["Si", 0.3303, 0.6638, 0.6237], ["Si", 0.3292, 0.1614, 0.6229], ["Si", 0.4991, 0.4985, 0.6229], ["Si", 0.6661, 0.8323, 0.6231], ["Si", 0.4979, 0.9961, 0.6241], ["Si", 0.6637, 0.3299, 0.6226], ["Si", 0.8327, 0.6646, 0.623], ["Si", 0.8298, 0.1626, 0.6234], ["C", 0.1647, 0.6648, 0.6088], ["C", 0.3321, 0.9968, 0.6095], ["C", 0.1656, 0.165, 0.6086], ["C", 0.3327, 0.4987, 0.6087], ["C", 0.4987, 0.8315, 0.6095], ["C", 0.4959, 0.33, 0.6089], ["C", 0.6659, 0.6655, 0.6092], ["C", 0.8317, 0.998, 0.6086], ["C", 0.6637, 0.1629, 0.6091], ["C", 0.8307, 0.4976, 0.6088], ["C", 0.9983, 0.8323, 0.6089], ["C", 0.9972, 0.3313, 0.6098], ["Si", 0.1662, 0.6662, 0.5661], ["Si", 0.3335, 0.9994, 0.566], ["Si", 0.1667, 0.1664, 0.5658], ["Si", 0.3333, 0.4999, 0.5659], ["Si", 0.4998, 0.8332, 0.5662], ["Si", 0.4988, 0.3327, 0.5659], ["Si", 0.6666, 0.6666, 0.566], ["Si", 0.833, 0.9996, 0.5659], ["Si", 0.666, 0.1656, 0.5661], ["Si", 0.833, 0.4997, 0.566], ["Si", 0.9995, 0.833, 0.5659], ["Si", 0.9992, 0.333, 0.5663], ["C", 0.1667, 0.5, 0.5516], ["C", 0.3333, 0.8333, 0.5516], ["C", 0.1667, 1.0, 0.5516], ["C", 0.3333, 0.3333, 0.5516], ["C", 0.5, 0.6667, 0.5516], ["C", 0.5, 0.1667, 0.5516], ["C", 0.6667, 0.5, 0.5516], ["C", 0.8333, 0.8333, 0.5516], ["C", 0.6667, 1.0, 0.5516], ["C", 0.8333, 0.3333, 0.5516], ["C", 0.0, 0.6667, 0.5516], ["C", 0.0, 0.1667, 0.5516], ["Si", 0.1667, 0.5, 0.5086], ["Si", 0.3333, 0.8333, 0.5086], ["Si", 0.1667, 1.0, 0.5086], ["Si", 0.3333, 0.3333, 0.5086], ["Si", 0.5, 0.6667, 0.5086], ["Si", 0.5, 0.1667, 0.5086], ["Si", 0.6667, 0.5, 0.5086], ["Si", 0.8333, 0.8333, 0.5086], ["Si", 0.6667, 1.0, 0.5086], ["Si", 0.8333, 0.3333, 0.5086], ["Si", 0.0, 0.6667, 0.5086], ["Si", 0.0, 0.1667, 0.5086], ["C", 0.1667, 0.6667, 0.4942], ["C", 0.3333, 0.0, 0.4942], ["C", 0.1667, 0.1667, 0.4942], ["C", 0.3333, 0.5, 0.4942], ["C", 0.5, 0.8333, 0.4942], ["C", 0.5, 0.3333, 0.4942], ["C", 0.6667, 0.6667, 0.4942], ["C", 0.8333, 0.0, 0.4942], ["C", 0.6667, 0.1667, 0.4942], ["C", 0.8333, 0.5, 0.4942], ["C", 0.0, 0.8333, 0.4942], ["C", 0.0, 0.3333, 0.4942], ["Si", 0.1667, 0.6667, 0.4513], ["Si", 0.3333, 0.0, 0.4513], ["Si", 0.1667, 0.1667, 0.4513], ["Si", 0.3333, 0.5, 0.4513], ["Si", 0.5, 0.8333, 0.4513], ["Si", 0.5, 0.3333, 0.4513], ["Si", 0.6667, 0.6667, 0.4513], ["Si", 0.8333, 0.0, 0.4513], ["Si", 0.6667, 0.1667, 0.4513], ["Si", 0.8333, 0.5, 0.4513], ["Si", 0.0, 0.8333, 0.4513], ["Si", 0.0, 0.3333, 0.4513], ["C", 1.0, 0.5, 0.4371], ["C", 0.1667, 0.8333, 0.4371], ["C", 0.0, 0.0, 0.4371], ["C", 0.1667, 0.3333, 0.4371], ["C", 0.3333, 0.6667, 0.4371], ["C", 0.3333, 0.1667, 0.4371], ["C", 0.5, 0.5, 0.4371], ["C", 0.6667, 0.8333, 0.4371], ["C", 0.5, 1.0, 0.4371], ["C", 0.6667, 0.3333, 0.4371], ["C", 0.8333, 0.6667, 0.4371], ["C", 0.8333, 0.1667, 0.4371], ["Si", 1.0, 0.5, 0.3941], ["Si", 0.1667, 0.8333, 0.3941], ["Si", 0.0, 0.0, 0.3941], ["Si", 0.1667, 0.3333, 0.3941], ["Si", 0.3333, 0.6667, 0.3941], ["Si", 0.3333, 0.1667, 0.3941], ["Si", 0.5, 0.5, 0.3941], ["Si", 0.6667, 0.8333, 0.3941], ["Si", 0.5, 1.0, 0.3941], ["Si", 0.6667, 0.3333, 0.3941], ["Si", 0.8333, 0.6667, 0.3941], ["Si", 0.8333, 0.1667, 0.3941], ["C", 0.1667, 0.6667, 0.3797], ["C", 0.3333, 0.0, 0.3797], ["C", 0.1667, 0.1667, 0.3797], ["C", 0.3333, 0.5, 0.3797], ["C", 0.5, 0.8333, 0.3797], ["C", 0.5, 0.3333, 0.3797], ["C", 0.6667, 0.6667, 0.3797], ["C", 0.8333, 0.0, 0.3797], ["C", 0.6667, 0.1667, 0.3797], ["C", 0.8333, 0.5, 0.3797], ["C", 0.0, 0.8333, 0.3797], ["C", 0.0, 0.3333, 0.3797], ["H", 0.1667, 0.6667, 0.3554], ["H", 0.3333, 0.0, 0.3554], ["H", 0.1667, 0.1667, 0.3554], ["H", 0.3333, 0.5, 0.3554], ["H", 0.5, 0.8333, 0.3554], ["H", 0.5, 0.3333, 0.3554], ["H", 0.6667, 0.6667, 0.3554], ["H", 0.8333, 0.0, 0.3554], ["H", 0.6667, 0.1667, 0.3554], ["H", 0.8333, 0.5, 0.3554], ["H", 0.0, 0.8333, 0.3554], ["H", 0.0, 0.3333, 0.3554], ["Si", 0.0015, 0.498, 0.0004], ["Si", 0.1662, 0.8328, 0.0007], ["Si", 0.0033, 0.0032, 0.0], ["Si", 0.1669, 0.333, 0.9995], ["Si", 0.3385, 0.6716, 0.0001], ["Si", 0.335, 0.1698, 0.9992], ["Si", 0.5039, 0.5012, 0.9991], ["Si", 0.6659, 0.8351, 0.0006], ["Si", 0.5014, 0.0041, 0.0009], ["Si", 0.6682, 0.3344, 0.9995], ["Si", 0.8368, 0.6724, 0.9991], ["Si", 0.8332, 0.1679, 0.0005], ["C", 0.1687, 0.667, 0.0142], ["C", 0.3325, 0.0014, 0.0137], ["C", 0.1691, 0.1691, 0.0141], ["C", 0.3359, 0.5018, 0.0126], ["C", 0.5016, 0.8366, 0.0149], ["C", 0.502, 0.3351, 0.0141], ["C", 0.6683, 0.6685, 0.0137], ["C", 0.8343, 0.0008, 0.0138], ["C", 0.6682, 0.1696, 0.0146], ["C", 0.8354, 0.5031, 0.0128], ["C", 0.0017, 0.8354, 0.0145], ["C", 0.0012, 0.3331, 0.0148], ["Si", 0.1671, 0.6666, 0.0572], ["Si", 0.3328, 0.0004, 0.057], ["Si", 0.1672, 0.1671, 0.057], ["Si", 0.3338, 0.5001, 0.0566], ["Si", 0.5002, 0.8338, 0.0575], ["Si", 0.5002, 0.3336, 0.057], ["Si", 0.6669, 0.6667, 0.057], ["Si", 0.8334, 1.0, 0.057], ["Si", 0.667, 0.1674, 0.0573], ["Si", 0.8335, 0.5006, 0.0567], ["Si", 0.0001, 0.8335, 0.0572], ["Si", 0.0002, 0.333, 0.0574], ["C", 0.1667, 0.5, 0.0714], ["C", 0.3333, 0.8333, 0.0714], ["C", 0.1667, 1.0, 0.0714], ["C", 0.3333, 0.3333, 0.0714], ["C", 0.5, 0.6667, 0.0714], ["C", 0.5, 0.1667, 0.0714], ["C", 0.6667, 0.5, 0.0714], ["C", 0.8333, 0.8333, 0.0714], ["C", 0.6667, 1.0, 0.0714], ["C", 0.8333, 0.3333, 0.0714], ["C", 0.0, 0.6667, 0.0714], ["C", 0.0, 0.1667, 0.0714], ["Si", 0.1667, 0.5, 0.1145], ["Si", 0.3333, 0.8333, 0.1145], ["Si", 0.1667, 1.0, 0.1145], ["Si", 0.3333, 0.3333, 0.1145], ["Si", 0.5, 0.6667, 0.1145], ["Si", 0.5, 0.1667, 0.1145], ["Si", 0.6667, 0.5, 0.1145], ["Si", 0.8333, 0.8333, 0.1145], ["Si", 0.6667, 1.0, 0.1145], ["Si", 0.8333, 0.3333, 0.1145], ["Si", 0.0, 0.6667, 0.1145], ["Si", 0.0, 0.1667, 0.1145], ["C", 0.1667, 0.6667, 0.1288], ["C", 0.3333, 0.0, 0.1288], ["C", 0.1667, 0.1667, 0.1288], ["C", 0.3333, 0.5, 0.1288], ["C", 0.5, 0.8333, 0.1288], ["C", 0.5, 0.3333, 0.1288], ["C", 0.6667, 0.6667, 0.1288], ["C", 0.8333, 0.0, 0.1288], ["C", 0.6667, 0.1667, 0.1288], ["C", 0.8333, 0.5, 0.1288], ["C", 0.0, 0.8333, 0.1288], ["C", 0.0, 0.3333, 0.1288], ["Si", 0.1667, 0.6667, 0.1717], ["Si", 0.3333, 0.0, 0.1717], ["Si", 0.1667, 0.1667, 0.1717], ["Si", 0.3333, 0.5, 0.1717], ["Si", 0.5, 0.8333, 0.1717], ["Si", 0.5, 0.3333, 0.1717], ["Si", 0.6667, 0.6667, 0.1717], ["Si", 0.8333, 0.0, 0.1717], ["Si", 0.6667, 0.1667, 0.1717], ["Si", 0.8333, 0.5, 0.1717], ["Si", 0.0, 0.8333, 0.1717], ["Si", 0.0, 0.3333, 0.1717], ["C", 1.0, 0.5, 0.1859], ["C", 0.1667, 0.8333, 0.1859], ["C", 0.0, 0.0, 0.1859], ["C", 0.1667, 0.3333, 0.1859], ["C", 0.3333, 0.6667, 0.1859], ["C", 0.3333, 0.1667, 0.1859], ["C", 0.5, 0.5, 0.1859], ["C", 0.6667, 0.8333, 0.1859], ["C", 0.5, 1.0, 0.1859], ["C", 0.6667, 0.3333, 0.1859], ["C", 0.8333, 0.6667, 0.1859], ["C", 0.8333, 0.1667, 0.1859], ["Si", 1.0, 0.5, 0.229], ["Si", 0.1667, 0.8333, 0.229], ["Si", 0.0, 0.0, 0.229], ["Si", 0.1667, 0.3333, 0.229], ["Si", 0.3333, 0.6667, 0.229], ["Si", 0.3333, 0.1667, 0.229], ["Si", 0.5, 0.5, 0.229], ["Si", 0.6667, 0.8333, 0.229], ["Si", 0.5, 1.0, 0.229], ["Si", 0.6667, 0.3333, 0.229], ["Si", 0.8333, 0.6667, 0.229], ["Si", 0.8333, 0.1667, 0.229], ["C", 0.1667, 0.6667, 0.2433], ["C", 0.3333, 0.0, 0.2433], ["C", 0.1667, 0.1667, 0.2433], ["C", 0.3333, 0.5, 0.2433], ["C", 0.5, 0.8333, 0.2433], ["C", 0.5, 0.3333, 0.2433], ["C", 0.6667, 0.6667, 0.2433], ["C", 0.8333, 0.0, 0.2433], ["C", 0.6667, 0.1667, 0.2433], ["C", 0.8333, 0.5, 0.2433], ["C", 0.0, 0.8333, 0.2433], ["C", 0.0, 0.3333, 0.2433], ["H", 0.1667, 0.6667, 0.2676], ["H", 0.3333, 0.0, 0.2676], ["H", 0.1667, 0.1667, 0.2676], ["H", 0.3333, 0.5, 0.2676], ["H", 0.5, 0.8333, 0.2676], ["H", 0.5, 0.3333, 0.2676], ["H", 0.6667, 0.6667, 0.2676], ["H", 0.8333, 0.0, 0.2676], ["H", 0.6667, 0.1667, 0.2676], ["H", 0.8333, 0.5, 0.2676], ["H", 0.0, 0.8333, 0.2676], ["H", 0.0, 0.3333, 0.2676], ["Zr", 0.9967, 0.5182, 0.8744], ["O", 0.6659, 0.3118, 0.8345], ["O", 0.845, 0.9035, 0.8417], ["Zr", 0.6804, 0.4698, 0.8648], ["Zr", 0.5474, 0.7612, 0.7476], ["O", 0.0595, 0.7078, 0.9061], ["Zr", 0.5259, 0.8907, 0.9321], ["O", 0.5431, 0.9984, 0.7928], ["O", 0.6624, 0.3331, 0.962], ["Zr", 0.3324, 0.9469, 0.805], ["O", 0.3395, 0.8184, 0.9094], ["O", 0.9923, 0.4173, 0.8351], ["O", 0.6474, 0.3208, 0.6591], ["O", 0.4673, 0.1433, 0.7139], ["O", 0.1525, 0.8157, 0.9629], ["O", 0.8903, 0.6218, 0.8578], ["O", 0.656, 0.0519, 0.9044], ["Zr", 0.5686, 0.1197, 0.7538], ["O", 0.6183, 0.5958, 0.7637], ["Zr", 0.9565, 0.9321, 0.7377], ["O", 0.6173, 0.5114, 0.9064], ["O", 0.8743, 0.5885, 0.7937], ["O", 0.3538, 0.6298, 0.7657], ["O", 0.5111, 0.9208, 0.7274], ["Sc", 0.3204, 0.5077, 0.6884], ["O", 0.1492, 0.0, 0.7131], ["O", 0.4161, 0.0015, 0.8508], ["O", 0.6935, 0.3347, 0.7652], ["O", 0.1932, 0.6759, 0.853], ["Zr", 0.9445, 0.3004, 0.7392], ["Zr", 0.143, 0.1678, 0.6893], ["O", 0.3304, 0.3274, 0.7058], ["O", 0.5207, 0.5032, 0.9612], ["O", 0.3698, 0.077, 0.7721], ["O", 0.8374, 0.6694, 0.6605], ["O", 0.6708, 0.8365, 0.661], ["O", 0.9533, 0.1343, 0.9027], ["Zr", 0.5094, 0.324, 0.6891], ["Zr", 0.1706, 0.6541, 0.9366], ["O", 0.8856, 0.7322, 0.7211], ["Zr", 0.1694, 0.6202, 0.7464], ["O", 0.0451, 0.4501, 0.7772], ["Zr", 0.9112, 0.7724, 0.8216], ["Zr", 0.6732, 0.0024, 0.6897], ["O", 0.3275, 0.6553, 0.6603], ["O", 0.6283, 0.806, 0.7925], ["O", 0.797, 0.3653, 0.8864], ["Zr", 0.1897, 0.561, 0.8148], ["O", 0.1528, 0.4547, 0.7203], ["Zr", 0.7925, 0.9645, 0.882], ["Sc", 0.6938, 0.6867, 0.6901], ["O", 0.3351, 0.5134, 0.8241], ["Zr", 0.3072, 0.9557, 0.6936], ["O", 0.8124, 0.1435, 0.6604], ["Zr", 0.77, 0.5467, 0.7513], ["Sc", 0.8341, 0.3756, 0.8025], ["Zr", 0.5106, 0.3184, 0.9351], ["O", 0.1602, 0.8304, 0.6603], ["Sc", 0.99, 0.6475, 0.6884], ["O", 0.3462, 0.1825, 0.9619], ["O", 0.1576, 0.3259, 0.9622], ["O", 0.0136, 0.0049, 0.9631], ["O", 0.6501, 0.8269, 0.9628], ["O", 0.505, 0.4998, 0.6607], ["O", 0.5137, 0.245, 0.893], ["O", 0.3472, 0.6894, 0.9623], ["O", 0.9948, 0.5103, 0.6606], ["O", 0.6084, 0.7881, 0.9038], ["Zr", 0.2285, 0.8722, 0.8744], ["O", 0.8419, 0.6938, 0.9615], ["O", 0.4929, 0.9867, 0.6629], ["O", 0.2177, 0.7448, 0.7887], ["O", 0.1303, 0.884, 0.8332], ["O", 0.7489, 0.1753, 0.7201], ["O", 0.1715, 0.3317, 0.6596], ["O", 0.9447, 0.5132, 0.7294], ["O", 0.733, 0.0709, 0.8486], ["Zr", 0.9955, 0.2805, 0.9346], ["O", 0.7519, 0.8869, 0.7205], ["O", 0.0063, 0.1483, 0.7254], ["O", 0.1871, 0.9962, 0.9013], ["O", 0.9431, 0.8862, 0.7808], ["O", 0.0054, 0.014, 0.6599], ["O", 0.0129, 0.4915, 0.9632], ["O", 0.5035, 0.6468, 0.71], ["O", 0.8286, 0.1838, 0.7795], ["Sc", 0.7411, 0.0056, 0.8072], ["O", 0.5038, 0.0066, 0.9642], ["O", 0.1006, 0.4734, 0.909], ["Zr", 0.6186, 0.157, 0.8693], ["Zr", 0.0414, 0.8854, 0.9319], ["O", 0.8358, 0.1724, 0.9634], ["O", 0.1924, 0.7672, 0.7153], ["O", 0.3219, 0.1482, 0.6614], ["Sc", 0.5259, 0.5959, 0.804], ["Zr", 0.6813, 0.6874, 0.9326], ["O", 0.6621, 0.5959, 0.8338], ["O", 0.662, 0.4912, 0.7104], ["O", 0.8613, 0.8297, 0.9077]]}, "definitions": "The barrier for holes is the channel's valence edge less the insulator's, and that for electrons is the insulator's conduction edge less the channel's. By our own rule, the glass's valence edge passes over one filled level for every 20 anions, which in oxides usually puts it 0.2 to 0.7 eV under the highest, and with nitrogen can put it further. Its conduction edge passes over up to as many empty levels that are spread over fewer than ten atoms.", "run_times": ["r²SCAN and HSE06 on the channel's crystal (8 atoms): 8 s on 16 vCPUs (Intel Xeon).", "melt, quench and vibrations of the glass with PET-MAD, 6 runs (87 atoms): 1,671 to 1,768 s each on 4 vCPUs (AMD EPYC).", "r²SCAN relaxation of the glass in the DFT code, 6 runs (87 atoms): 64 to 250 s each on 16 vCPUs (AMD EPYC, Intel Xeon).", "levels of the glass in the DFT code, once with HSE06 and twice with dielectric-dependent PBE0, 6 runs (87 atoms): 143 to 413 s each on 16 vCPUs (AMD EPYC).", "melt and quench of the insulator on the channel with PET-MAD, 10 runs (267 atoms): 776 to 1,141 s each on 16 vCPUs (AMD EPYC, Intel Xeon).", "r²SCAN relaxation of the stack in the DFT code, 10 runs (363 atoms): 185 to 467 s each on 16 vCPUs (AMD EPYC, Intel Xeon)."]}